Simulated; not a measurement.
{"formula": "TiMnFeSn", "space_group": "F-43m", "property": "orbital make-up of the electronic states", "method": {"name": "r²SCAN, with Löwdin's projections of the states", "program": "our DFT code", "known_error": "In our tests on 61 crystals, our DFT code and VASP agreed within 0.05 eV on a centre and 1 point on a share nine times in ten, but another choice of orbitals often changes a share by 10 to 60% of itself, and typically moves a centre by 0.1 eV, or by 0.3 for an early metal's d and 0.7 for a metal's p."}, "notes": ["Our DFT code projects the states on free atoms' orbitals, made orthogonal by Löwdin's method, and our own script averages over energy, so counts and shares are approximate.", "A shell's centre is the mean energy of the middle 80% of its filled states, over all its element's atoms, and its marks are the means around their 10% and 90% points. Its count includes its share of the bonds, so a formally empty shell has one too.", "Energies are from the Fermi level, and states are counted down to −12 eV, or −17 for Ti 3d, Sn 5s and Sn 5p. A shell may have gaps between its marks, so its centre is a mean and needn't be a level. Weight in a distant band can pull a mark far out, and the centre too.", "Densities of states are of both spins, and are converged to about 5%, except beside narrow peaks and in dips. Those at the Fermi level are averaged over about 0.1 eV, so beside a steep edge they take in its tail.", "The rest of the states lies in shells that aren't named, such as most elements' outer s, or in no orbital, as between the atoms. Most metals' empty p shells aren't projected on, so their neighbours' counts and shares take in part of that weight.", "These states are calculated without spin–orbit coupling, which would split Sn 5p.", "The remaining notes are on the crystal's structure and ground state.", "r²SCAN puts the magnetic metals Cr, Fe and Co too low in energy beside many of their compounds, so one that has been made can seem unstable, most of all where that element is among its competing phases.", "r²SCAN can give a metal moments that are too large, or that the real one lacks, and can choose the wrong order."], "structure": {"cell": {"a": 6.3}, "sites": [["Ti", "4a", 0, 0, 0], ["Mn", "4c", 0.25, 0.25, 0.25], ["Fe", "4d", 0.75, 0.75, 0.75], ["Sn", "4b", 0.5, 0.5, 0.5]], "relaxed_in": "r²SCAN", "starting_structure": "a calculated one from the Open Quantum Materials Database"}, "values": {"filled_shells": {"Ti 3d": {"electrons_per_atom": 3.0, "centre_eV": -1.86, "lower_mark_eV": -4.5, "upper_mark_eV": -0.7}, "Mn 3d": {"electrons_per_atom": 5.7, "centre_eV": -3.05, "lower_mark_eV": -4.5, "upper_mark_eV": -1.2}, "Fe 3d": {"electrons_per_atom": 6.8, "centre_eV": -2.74, "lower_mark_eV": -4.3, "upper_mark_eV": -0.8}, "Sn 5s": {"electrons_per_atom": 1.4, "centre_eV": -8.87, "lower_mark_eV": -10.0, "upper_mark_eV": -5.0}, "Sn 5p": {"electrons_per_atom": 3.5, "centre_eV": -3.89, "lower_mark_eV": -5.9, "upper_mark_eV": -1.2}}, "states_at_the_fermi_level_per_eV_per_atom": 0.43, "mean_states_per_eV_per_atom_in_ranges_from_the_fermi_level": {"−1.5 to 0 eV": 0.82, "−0.3 to 0 eV": 0.32, "0 to 0.3 eV": 0.63, "0 to 1.5 eV": 0.71}, "shares_at_the_fermi_level_percent": {"Fe 3d": 33, "Ti 3d": 25, "Mn 3d": 21, "Sn 5p": 7, "Sn 5s": 1, "the rest": 13}, "states_at_the_fermi_level_per_eV_per_atom_of_its_element": {"Ti 3d": 0.43, "Mn 3d": 0.36, "Fe 3d": 0.56, "Sn 5s": 0.018, "Sn 5p": 0.12}}, "ground_state": {"method": "r²SCAN", "program": "our DFT code", "energy_above_hull_meV_per_atom": 27, "magnetic_order": "ferrimagnetic"}, "notes_on_the_results": {"notes": ["Within 1.5 eV of the Fermi level the density of states, per eV and atom and averaged over about 0.1 eV, is highest (1.43) at −1.40 eV. It stays above half of that from −1.93 to −0.58 eV, which reaches beyond those 1.5 eV. Within 1.5 eV of the Fermi level it is lowest (0.29) at −0.15 eV."]}, "run_times": {"this_property": ["Our DFT code, r²SCAN single point with density of states (4 atoms, 10×10×10 k-mesh, 18×18×18 k-mesh for the density of states, spin-polarised): 41 s on 4 vCPUs (AMD EPYC)."]}}